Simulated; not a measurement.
{"formula": "Hf3ZrAu2", "space_group": "P4mm", "property": "Bader charges", "method": {"name": "r²SCAN, with Bader's analysis of the density", "program": "our DFT code", "known_error": "In our tests on over 100 crystals, our DFT code's and VASP's mean charges of an element differed by 0.01 e in the median, and by about 0.3 e at most, in perchlorates, where our DFT code's match a calculation with all the electrons."}, "notes": ["A Bader charge is not an oxidation state: in a salt it's usually smaller, and in an alloy it also counts how the atoms share the space.", "Our own script averages the atoms' charges, and gives any maximum of the density on a bond between two like atoms of a non-metal or metalloid to those atoms.", "Electrons between the atoms, as in an electride, count as an atom's unless the density has a maximum there.", "The values leave out spin–orbit coupling."], "caution": "Some of these results are doubtful; see the notes after them.", "structure": {"cell": {"a": 3.244, "c": 11.699}, "sites": [["Hf", "1a", 0, 0, 0], ["Hf", "1a", 0, 0, 0.3208], ["Hf", "1b", 0.5, 0.5, 0.4958], ["Zr", "1b", 0.5, 0.5, 0.8207], ["Au", "1a", 0, 0, 0.6504], ["Au", "1b", 0.5, 0.5, 0.1587]], "relaxed_in": "r²SCAN", "starting_structure": "a calculated one from the Open Quantum Materials Database"}, "values": {"mean_charges_e": {"Hf": null, "Zr": null, "Au": -1.52}, "mean_basin_volumes_Å3": {"Hf": 17.6, "Zr": 17.3, "Au": 25.0}, "electrons_outside_the_atoms_per_formula_unit": null}, "ground_state": {"method": "r²SCAN", "program": "our DFT code", "energy_above_hull_meV_per_atom": 1, "magnetic_order": "none"}, "notes_on_the_results": {"notes": ["The density has maxima away from the nuclei, whose 0.63 electrons per formula unit belong to no atom.", "Some are so faint that a small change of the density could remove them. Hf has +0.89 e with them and about +0.73 without and Zr has +1.00 e with them and about +0.85 without, so these charges are not settled.", "The basins leave out 2% of the cell, where the density is under 0.001 electrons per bohr³ or belongs to no atom."]}, "run_times": {"this_property": ["Our DFT code, r²SCAN single point with Bader charges (6 atoms, 726 k-points): 55 s on 4 vCPUs (AMD EPYC)."]}}